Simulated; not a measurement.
{"formula": "Bi2Si2O7", "space_group": "C2/m", "property": "large polarons", "method": {"name": "r²SCAN, by Fröhlich's model and Feynman's solution of it, from the band masses, the Born charges and the vibrations at Γ", "program": "dft", "known_error": "In our tests on six simple semiconductors and halides, the electrons' coupling lay within 20% of the value that follows from measurements in five (listed by Devreese, arXiv:cond-mat/0004497) and was half of it in CuCl (whose measured phonon we took from memory), and holes, edges of d or f bands and compounds of Pb, Bi or Po weren't tested."}, "notes": ["Spin–orbit coupling is left out. Where an edge is made of the levels of Bi, other than s levels, it can change that carrier's mass severalfold, and the other values change with the mass.", "Masses are in electron masses, at the polar phonons' energy from each band edge, and α is the Fröhlich coupling. The model leaves out short-range forces, which can trap a carrier whatever its α.", "Here k is in the reciprocal vectors of the cell that is given.", "The remaining notes are on the crystal's structure and ground state.", "With spin–orbit coupling a gap in r²SCAN is usually too narrow, so it needn't be nearer the real one than the gap without."], "values": {"electron_frohlich_coupling": 2.7, "electron_polaron_binding_meV": 165, "electron_polaron_mass_m_e": 1.3, "hole_frohlich_coupling": 3.07, "hole_polaron_binding_meV": 189, "hole_polaron_mass_m_e": 1.9, "mean_longitudinal_polar_phonon_meV": 59}, "structure": {"cell": {"a": 7.093, "b": 9.271, "c": 4.714, "beta": 99.98}, "sites": [["Bi", "4g", 0, 0.306, 0], ["Si", "4i", 0.2185, 0, 0.4285], ["O", "2c", 0, 0, 0.5], ["O", "4i", 0.3692, 0, 0.7355], ["O", "8j", 0.2503, 0.1455, 0.251]], "relaxed_in": "r²SCAN", "starting_structure": "a calculated one, made by putting other elements into a structure from the Materials Project or the Crystallography Open Database and relaxing it with the learned potential PET-OMat"}, "ground_state": {"method": "r²SCAN", "program": "dft", "energy_above_hull_meV_per_atom": 53, "magnetic_order": "none"}, "notes_on_the_results": {"notes": ["ε∞ is 3.97 and ε₀ is 17.8, and 1/ε∞ − 1/ε₀, as a mean over directions, is 0.193. The longitudinal polar modes that screen most lie between 32 and 130 meV. One mean stands for them only roughly.", "Electrons, at the zone-boundary point k = (0, 0, 0.5): the conductivity mass is 0.73, and α uses ⟨√m⟩² = 0.78. Summed over the polar modes, α is 2.70, and with a mean phonon of 59 meV the length √(ħ/2mω) is 9.1 Å. The polaron is bound by 165 meV, and its mass is 1.3. By direction and band, the masses run from about 0.54 to 1.6 or more, so one mass stands for them only roughly.", "Holes, at a point near k = (0.22, 0, 0.33): the conductivity mass is 0.96, and α uses ⟨√m⟩² = 1.0. Summed over the polar modes, α is 3.07, and with a mean phonon of 59 meV the length √(ħ/2mω) is 8.0 Å. The polaron is bound by 189 meV, and its mass is 1.9.", "The remaining notes are on the crystal's structure and ground state.", "Without spin–orbit coupling, a wide gap in r²SCAN of an oxide of Bi is typically within about 10% of the measured edge of absorption."]}, "run_times": {"this_property": ["r²SCAN DFPT Γ-point phonons, permittivity and Born charges with their ground state (11 atoms, 96 k-points, further k-points of its own for the field's response): 25 s on 16 vCPUs (AMD EPYC).", "r²SCAN single point with band energies, 2 runs (11 atoms, 75 k-points): 7 s (bands at 1 k-point) and 14 s (bands at 105 k-points) on 4 vCPUs (AMD EPYC).", "r²SCAN single point with band energies (11 atoms, 75 k-points, bands at 197 k-points): 7 s on 16 vCPUs (AMD EPYC).", "Together these used 9.9 vCPU-minutes."]}}